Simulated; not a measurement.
{"formula": "Ba12Ga3O4", "space_group": "Im-3", "property": "surface energy and work function", "of": {"face": "(1 1 0)", "terminations": ["half a plane of Ba, with Ba at 1.32 Å beneath it as cut", "half a plane of Ba, with 2 Ba at 0.42 Å and Ba2Ga2O2 at 2.09 Å beneath it as cut"]}, "method": {"name": "r²SCAN+rVV10 on a slab", "program": "dft", "known_error": "In our r²SCAN tests, work functions were 0.2 eV too low on average and up to 0.7 (37 faces of 16 crystals), and five elements' mean surface energies within 21% of measurement; compounds' are untested."}, "notes": ["The surface stress is rough: in our test on one face of a metal, it went from 0.8 to 1.9 N/m with the mesh and the thickness.", "The cut leaves half of one plane on each side, and a face that ends in a whole plane can have very different values.", "The cut breaks 4.8 Ba–Ga (3.41 to 3.78 Å) and 4.8 Ba–O (2.74 Å) bonds per nm², besides 4.8 Ba–Ga (4.25 Å) contacts, for the two new faces together.", "The slab's two sides differ, so its energy and stress are their means, and any pair of numbers is in the order of the terminations.", "The slab is bare and stoichiometric. A learned potential (PET-OMat) chose its cut and starting positions, from which r²SCAN+rVV10 relaxed it, with its middle held. A reconstruction may have been missed, and no other thickness was tried."], "structure": {"cell": {"a": 10.826}, "sites": [["Ba", "24g", 0, 0.2271, 0.2819], ["Ga", "6b", 0, 0.5, 0.5], ["O", "8c", 0.25, 0.25, 0.25]], "relaxed_in": "r²SCAN+rVV10", "starting_structure": "a calculated one from the Alexandria database", "slab": {"atoms": 76, "thickness_A": 15.3, "surface_cell": {"a": 9.38, "b": 17.95, "gamma": 100.0}}}, "values": {"mean_surface_energy_J_per_m2": 0.55, "work_function_eV": [2.19, 2.34], "mean_tensile_surface_stress_averaged_over_directions_N_per_m": 0.7, "outer_atoms_move_out_from_slab_middle_A": [{"Ba": -0.34}, {"Ba": -0.24}]}, "ground_state": {"method": "r²SCAN+rVV10", "program": "dft", "energy_above_hull_meV_per_atom": 23, "magnetic_order": "none"}, "notes_on_the_results": {"notes": ["Another cut of this face gives 0.48 J/m², as the mean of its two sides."]}, "run_times": {"this_property": ["The learned potential PET-OMat, first guess at the structure, which DFT may not use (19 atoms): 9 s on 4 vCPUs (Intel Xeon).", "The learned potential PET-OMat, screening and relaxations of candidate slabs, 4 runs: from 85 s to 4.7 min (both of those: at most 112 atoms, 1 face) on 16 vCPUs, summing to 14 min.", "r²SCAN+rVV10 relaxation in a fixed cell, 6 runs (cell with vacuum): from 46 s (38 atoms, 16 k-points, 4 steps) to 5.7 min (76 atoms, 12 k-points, 7 steps) on 16 vCPUs, summing to 16 min.", "r²SCAN+rVV10 relaxation in a fixed cell (57 atoms, 12 k-points, cell with vacuum, 11 steps): 15 s on one H100 GPU.", "r²SCAN+rVV10 single point, 3 runs: from 5 s (38 atoms, 36 k-points, cell with vacuum) to 10 s (76 atoms, 24 k-points, cell with vacuum) on one H100 GPU, summing to 22 s.", "r²SCAN+rVV10 single point, 4 runs: from 3.2 min (19 atoms, 324 k-points) to 7.4 min (19 atoms, 360 k-points) on 4 vCPUs (Intel Xeon), summing to 20 min.", "r²SCAN+rVV10 single point, 4 runs (cell with vacuum): from 1.7 min (57 atoms, 24 k-points) to 2.9 min (38 atoms, 25 k-points) on 16 vCPUs, summing to 8.5 min.", "Together these used 11 vCPU-hours and 37 s of an H100.", "These runs were for 7 cuts of its faces together."]}}